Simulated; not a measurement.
{"formula": "Cs5TaO4F2", "space_group": "Amm2", "property": "band gap", "method": {"name": "HSE06, without phonons or spin–orbit coupling, but for the values that name the coupling", "program": "dft"}, "notes": ["The change that spin–orbit coupling makes to the gap is from HSE06 made self-consistent with it."], "values": {"band_gap_eV": 5.14, "gap_type": "direct", "valence_top_at": "Γ", "conduction_bottom_at": "Γ", "least_direct_gap_eV": 5.14, "band_gap_with_spin_orbit_eV": 5.13, "least_direct_gap_with_spin_orbit_eV": 5.13}, "structure": {"cell": {"a": 8.411, "b": 10.628, "c": 6.888}, "sites": [["Cs", "2a", 0, 0, 0], ["Cs", "8f", 0.2632, 0.1795, 0.4918], ["Ta", "2b", 0.5, 0, -0.0045], ["O", "4c", 0.3202, 0, 0.152], ["O", "4e", 0.5, 0.142, 0.8376], ["F", "4d", 0, 0.2266, 0.7513]], "relaxed_in": "r²SCAN+rVV10", "starting_structure": "a calculated one from the Alexandria database"}, "ground_state": {"method": "r²SCAN+rVV10", "program": "dft", "energy_above_hull_meV_per_atom": 27, "band_gap_eV": 4.1, "band_gap_with_spin_orbit_eV": 4.1, "magnetic_order": "none"}, "notes_on_the_results": {"on_the_method": {"known_error": "In our tests on 35 oxides of early transition metals to which it gave over 4 eV, HSE06's gap was always wider than the measured one, mostly an edge of absorption, by 1.0 eV on average."}}, "run_times": {"this_property": ["HSE06 single point with band energies (12 atoms, 3×3×3 k-mesh, bands at 5 k-points): 13 s on 16 vCPUs (Intel Xeon).", "HSE06 single point (12 atoms, 16 k-points): 11 s on 16 vCPUs (Intel Xeon).", "HSE06+SOC single point (12 atoms, 16 k-points): 62 s on 16 vCPUs (Intel Xeon).", "Together these used 23 vCPU-minutes."]}}